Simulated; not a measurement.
{"formula": "KBiCu2S3", "space_group": "P-1", "property": "effective masses", "method": {"name": "r²SCAN without spin–orbit coupling or phonons, as the bare bands' conductivity masses, averaged over each edge's carriers at 300 K", "program": "The DFT code and BoltzTraP2 26.3.1", "known_error": "Without spin–orbit coupling, masses in compounds of Tl, Pb, Bi, Po or At can be far off, and in our tests on two lead chalcogenides were about four times the measured ones or more."}, "notes": ["A carrier's mass is the harmonic mean over directions.", "The distance to the next band is the least at one k-point, among the states within 0.1 eV of the edge.", "Spin–orbit coupling on its heavy atoms can change the masses markedly.", "The remaining notes are on the crystal's structure and ground state.", "r²SCAN puts Cu's and Ag's filled d levels too high, so such a compound's gap is typically 0.6 to 1.1 eV too narrow, and can close.", "With spin–orbit coupling a gap in r²SCAN is usually too narrow, so it needn't be nearer the real one than the gap without."], "caution": "The crystal's structure or ground state is in some doubt; see the notes after the results.", "values": {"electron_mass_mₑ": 1.8, "electron_masses_by_direction_mₑ": {"at 12° from the normal to the ab plane": 0.78, "at 12° from a": 2.8, "at 3° from b": 19}, "electron_density_of_states_mass_mₑ": 2.7, "effective_density_of_conduction_states_at_300_K_per_cm3": 1.1e+20, "conduction_bottom_at": "Γ", "distance_to_the_next_conduction_band_eV": 0.33, "hole_mass_mₑ": 1.8, "hole_masses_by_direction_mₑ": {"at 9° from a": 1.1, "at 10° from the normal to the ab plane": 1.8, "at 5° from b": 5.2}, "hole_density_of_states_mass_mₑ": 2.0, "effective_density_of_valence_states_at_300_K_per_cm3": 7.4e+19, "valence_top_at": "Γ", "distance_to_the_next_valence_band_eV": 0.11}, "structure": {"cell": {"a": 6.469, "b": 9.231, "c": 10.506, "alpha": 89.94, "beta": 90.67, "gamma": 90.91}, "sites": [["K", "2i", 0.1971, 0.4237, 0.1351], ["K", "2i", 0.298, 0.5663, 0.6255], ["Bi", "2i", 0.0328, 0.8164, 0.3519], ["Bi", "2i", 0.4678, 0.96, 0.8476], ["Cu", "2i", 0.0081, 0.8704, 0.6731], ["Cu", "2i", 0.0773, 0.8383, 0.0418], ["Cu", "2i", 0.4226, 0.1613, 0.5338], ["Cu", "2i", 0.4769, 0.2786, 0.8649], ["S", "2i", 0.1282, 0.0687, 0.1382], ["S", "2i", 0.1344, 0.3163, 0.8423], ["S", "2i", 0.1569, 0.2967, 0.4477], ["S", "2i", 0.3394, 0.9273, 0.6158], ["S", "2i", 0.3463, 0.714, 0.9484], ["S", "2i", 0.385, 0.6874, 0.3298]], "relaxed_in": "r²SCAN", "starting_structure": "a calculated one from the Materials Project"}, "ground_state": {"method": "r²SCAN", "program": "dft", "energy_above_hull_meV_per_atom": 35, "magnetic_order": "none"}, "notes_on_the_results": {"notes": ["The remaining notes are on the crystal's structure and ground state.", "The ground state's band edges weren't searched for again with spin–orbit coupling, so its gap with that may be too wide."]}, "run_times": {"this_property": ["r²SCAN single point with band energies, 5 runs (28 atoms, 40 k-points): from 29 s (bands at 46 k-points) to 1.9 min (bands at 320 k-points) on 16 vCPUs (AMD EPYC), summing to 5.9 min.", "BoltzTraP2, band interpolation and Boltzmann transport (28 atoms, 7 bands, 571 irreducible k-points): 4 s on 4 vCPUs (AMD EPYC).", "Together these used 95 vCPU-minutes."]}}